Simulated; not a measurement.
{"formula": "CsBr", "space_group": "Pm-3m", "property": "the elastic constants, and the bulk, shear and Young's moduli", "method": {"name": "small strains, starting from the crystal as relaxed in rev-vdW-DF2", "program": "VASP 6.6.1", "run_in": "rev-vdW-DF2", "as_run": ["VASP strained the relaxed crystal, in rev-vdW-DF2."], "in_general": "The cell is strained slightly along each independent direction, its atoms are relaxed, and the elastic constants are read from the stresses, in the ground state's own method and magnetic order. The moduli are Hill's means for a dense polycrystal at 0 K. They say how a perfect crystal gives at first, and nothing of when it yields or breaks. Our DFT code, VASP or ABINIT gives the forces and stresses, and our own scripts fit the constants to them. Outside our DFT code they also relax the atoms, and they correct VASP's stress for its cutoff."}, "notes": ["VASP strained the relaxed crystal, in rev-vdW-DF2."], "values": {"bulk_modulus_in_GPa": 16, "shear_modulus_in_GPa": 10, "Young's_modulus_in_GPa": 25}, "structure": {"cell": {"a": 4.272}, "sites": [["Cs", "1a", 0, 0, 0], ["Br", "1b", 0.5, 0.5, 0.5]], "relaxed_in": "rev-vdW-DF2", "starting_structure": "a measured one from the Crystallography Open Database"}, "notes_on_the_results": {"notes": ["Elastic constants in GPa (atoms relaxed under strains of about 1%): C₁₁ = 31.6, C₁₂ = 8.8, C₄₄ = 9.6.", "A polycrystal, by Hill's mean: bulk modulus 16.4 GPa, shear modulus 10.3 GPa, Young's modulus 25.5 GPa, Poisson's ratio 0.24."]}, "run_times": {"this_calculation": ["The learned potential PET-OMat, finite-difference Hessian to precondition DFT's relaxation, 2 runs (2 atoms): 1 s each on 4 vCPUs (AMD EPYC).", "VASP, rev-vdW-DF2 relaxation in a fixed cell for the elastic constants, 2 runs (2 atoms, 256 k-points, 1 step): 19 to 30 s each on 16 vCPUs.", "Together these used 13 vCPU-minutes."]}}